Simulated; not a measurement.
{"formula": "Hf4BiSbP2", "space_group": "P-6m2", "property": "Bader charges", "method": {"name": "r²SCAN, with Bader's analysis of the density", "program": "our DFT code", "known_error": "In our tests on over 100 crystals, our DFT code's and VASP's mean charges of an element differed by 0.01 e in the median, and by about 0.3 e at most, in perchlorates, where our DFT code's match a calculation with all the electrons."}, "notes": ["A Bader charge is not an oxidation state: in a salt it's usually smaller, and in an alloy it also counts how the atoms share the space.", "Our own script averages the atoms' charges, and gives any maximum of the density on a bond between two like atoms of a non-metal or metalloid to those atoms.", "Electrons between the atoms, as in an electride, count as an atom's unless the density has a maximum there.", "The values leave out spin–orbit coupling."], "structure": {"cell": {"a": 3.82, "c": 13.222}, "sites": [["Hf", "2g", 0, 0, 0.3543], ["Hf", "2h", "1/3", "2/3", 0.1538], ["Bi", "1a", 0, 0, 0], ["Sb", "1d", "1/3", "2/3", 0.5], ["P", "2i", "2/3", "1/3", 0.2532]], "relaxed_in": "r²SCAN", "starting_structure": "a calculated one from the Open Quantum Materials Database"}, "values": {"mean_charges_e": {"Hf": 1.61, "Bi": -1.18, "Sb": -1.29, "P": -1.98}, "mean_basin_volumes_Å3": {"Hf": 14.6, "Bi": 32.0, "Sb": 30.5, "P": 23.2}}, "ground_state": {"method": "r²SCAN", "program": "our DFT code", "energy_above_hull_meV_per_atom": 0, "magnetic_order": "none"}, "run_times": {"this_property": ["Our DFT code, r²SCAN single point with Bader charges (8 atoms, 676 k-points): 41 s on 4 vCPUs (AMD EPYC)."]}}